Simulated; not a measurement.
{"material": "amorphous SiO₂/largely crystalline HfO₂ with an oxide layer of 75% Tc and 25% B", "family": "dipole layers between amorphous silica and largely crystalline hafnia", "design": {"dopant": "B", "codopant": "Tc", "share": 75}, "added_cations_1e14_per_cm2": {"B": 1.81, "Tc": 5.44}, "method": "Learned potentials made this structure. NEP89 quenched the two films, and PET-MAD relaxed them, and then, with every mass set to 25 u, melted the middle of the stack at 5000 K, held it at 3200 K for 4.5 ps, cooled it to 1400 K in 9 ps and then to 100 K, and relaxed it. r²SCAN at 500 eV (PAW, Γ point, dipole correction) then relaxed it for up to 12 steps, towards 0.12 eV/Å. Atoms tagged 0 stayed where the potentials put them, and those tagged 2 moved as one body. The undoped stacks' and crystalline oxides' values were calculated beforehand in the DFT code, with the same PAW files. A threshold shift is the vacuum step of a blank, which is the same stack with a layer of HfO₂, less this stack's. In trials with Tc alone, no chain of bonds joined the silica to the hafnia in 8 of 11 cells. The shift of such a cell is that of two separate faces with the oxide between them, and not of a bonded gate stack.", "check_against_measurements": "This method missed its check: for six elements, differences between mean shifts were 0.32 V off, where 0.25 was allowed and predicting no change gives 0.44. That supports a large change's direction, and not its size. The other quantities are unchecked. No measured shift was compared for B. No measured shift was compared for Tc.", "limits": "There is no silicon channel, gate metal or fixed charge, and the layer was put at the interface by hand. The potentials have no explicit long-range electrostatics. PET-MAD's energies favour large dipoles more than r²SCAN's do, so it probably exaggerates differences between layers. The slab's free faces can set its gap. The melt's height is fixed by an assumed volume for each oxide, which the added thickness mostly repeats.", "note": "This is one small glass. Its step scatters from glass to glass by 0.6 to 1.2 V, depending on the layer, so only the mean of many is a prediction. A state's shares are as the DFT code divides it among the atoms, and another division would give other shares.", "zero_of_the_shifts": "The blank only adds HfO₂ to HfO₂, which should shift nothing, yet its vacuum step lies 0.26 ± 0.05 V from that of the stack with no layer, for an unknown cause. So the zero of these shifts is unsure by about that much, and those from the blank were mostly more negative than the measured ones.", "r2SCAN": {"vacuum_step_hafnia_less_silica_eV": -0.292, "slab_gap_eV": 0.852, "highest_filled_state_shares": {"O": 0.95, "Si": 0.0, "Hf": 0.05, "Tc": 0.0, "B": 0.0}, "lowest_empty_state_shares": {"O": 0.49, "Si": 0.02, "Hf": 0.0, "Tc": 0.5, "B": 0.0}, "threshold_shift_V": -0.997, "largest_force_left_eV_per_angstrom": 1.463, "dopants": {"B": {"effective_coordination_number": 2.97, "oxygen_bond_angstrom": 1.372, "share_of_its_oxygens_on_Si": 0.17, "share_of_its_oxygens_on_Hf": 0.67}, "Tc": {"effective_coordination_number": 3.86, "oxygen_bond_angstrom": 1.726, "share_of_its_oxygens_on_Si": 0.16, "share_of_its_oxygens_on_Hf": 0.36}}, "Si_O_Si_bridges": 45, "oxygens_on_one_Si": 6, "O_O_bonds": 0}, "structure_from_the_learned_potentials": {"cell_angstrom": [10.5, 10.5, 31.0], "elements": "O O O Si O Si Si Si Si O O O Si O O Si O O Si O Si O O Si O Si O Si O Si O O O O O Si O O Si O Si O O O O O O Si O O O O O O O Si O Si Si Si Si O Si O O O O O Si O O O O Hf O Hf Hf O O O O O O O O O Hf Hf O O O Hf O Hf O O O O Hf O Hf O O O Hf O Hf Hf O O O O Hf Hf Hf O Hf Hf O Hf O O O Hf Hf Hf O O O Hf O Hf O O O O O O O O Hf O O O Tc O O O Tc O O O O Tc O O O O O B Tc O O O Tc Tc B O O O O O O O O O", "tags": "10100111100101111100001100001000111111010101001000010001111010110101010022122122122221112121112222212211211121221221111211112212122111212111122211111111111111111111111111111111", "positions_angstrom": [[4.474, 5.944, 11.689], [8.64, 5.703, 7.33], [2.067, 9.752, 8.982], [5.654, 4.928, 6.52], [6.681, 10.021, 8.629], [5.344, 0.36, 8.433], [0.71, 3.959, 11.604], [3.49, 4.746, 11.229], [1.637, 4.829, 8.994], [6.353, 4.644, 7.966], [8.553, 8.902, 7.211], [0.702, 2.42, 12.036], [1.719, 0.686, 8.311], [7.812, 1.518, 14.181], [7.873, 6.269, 11.657], [9.119, 10.321, 11.198], [4.389, 9.628, 7.942], [0.226, 10.476, 11.54], [2.967, 1.622, 5.741], [2.766, 3.223, 5.43], [8.082, 9.222, 8.709], [2.188, 3.916, 7.799], [7.83, 7.823, 9.51], [1.293, 1.148, 11.214], [8.873, 7.211, 5.182], [7.969, 4.474, 8.176], [9.904, 9.843, 5.17], [2.728, 4.519, 6.384], [9.872, 4.724, 12.055], [0.227, 0.651, 5.711], [0.451, 7.987, 6.552], [4.494, 1.259, 5.248], [5.53, 1.166, 12.138], [9.108, 10.13, 9.566], [8.382, 4.531, 9.724], [3.285, 8.726, 8.718], [1.368, 1.552, 9.628], [2.682, 5.436, 16.592], [8.563, 2.838, 5.788], [2.857, 0.947, 11.674], [8.208, 5.837, 5.759], [4.662, 1.025, 9.746], [2.876, 1.287, 7.336], [2.87, 6.191, 14.003], [8.455, 3.114, 7.402], [5.592, 3.574, 5.654], [2.11, 4.615, 12.129], [9.53, 8.482, 5.998], [0.432, 0.506, 7.327], [6.58, 5.996, 5.712], [1.726, 0.815, 5.049], [2.977, 5.258, 9.789], [4.114, 5.325, 6.645], [0.811, 6.047, 8.338], [7.326, 1.817, 5.373], [7.587, 7.767, 11.119], [3.887, 8.245, 12.828], [3.131, 7.828, 14.184], [4.524, 7.582, 11.489], [1.43, 6.865, 7.086], [4.262, 1.619, 11.19], [1.761, 5.754, 5.935], [8.427, 4.802, 11.319], [0.664, 4.063, 9.992], [8.563, 4.352, 5.103], [1.68, 8.57, 14.113], [5.712, 1.647, 7.487], [3.788, 8.089, 10.132], [5.797, 2.002, 5.916], [8.549, 8.888, 11.789], [2.737, 7.598, 7.716], [9.898, 2.016, 5.407], [8.264, 3.041, 24.137], [9.737, 10.04, 25.522], [5.166, 0.669, 14.983], [9.739, 3.04, 25.522], [1.9, 8.29, 24.419], [4.326, 5.792, 21.617], [0.533, 4.788, 25.89], [3.013, 6.54, 24.134], [9.423, 3.253, 21.203], [5.734, 6.542, 23.94], [8.592, 1.291, 25.95], [3.341, 4.79, 25.948], [8.262, 6.543, 24.138], [9.805, 8.758, 14.277], [7.551, 3.032, 21.528], [3.976, 6.983, 17.396], [0.532, 8.291, 25.892], [9.681, 8.462, 21.96], [5.733, 10.04, 23.941], [0.582, 10.009, 21.793], [2.291, 7.978, 18.094], [0.372, 6.725, 21.823], [0.487, 3.039, 23.934], [5.781, 1.29, 25.897], [3.015, 3.04, 24.134], [8.593, 8.292, 25.951], [4.487, 3.039, 25.524], [3.368, 0.088, 19.97], [7.15, 1.291, 24.426], [3.34, 1.291, 25.947], [8.385, 5.154, 18.631], [4.253, 8.897, 21.738], [7.152, 4.791, 24.424], [4.446, 1.363, 22.118], [6.122, 6.475, 21.865], [6.64, 8.389, 18.516], [0.484, 10.039, 23.935], [6.13, 10.374, 20.311], [0.485, 6.541, 23.935], [8.594, 4.793, 25.95], [8.035, 9.773, 21.439], [7.148, 8.292, 24.427], [1.902, 4.788, 24.419], [1.613, 1.211, 22.3], [3.084, 5.003, 20.367], [0.342, 8.478, 18.007], [7.153, 4.853, 22.331], [4.484, 10.04, 25.525], [2.316, 3.262, 20.379], [1.848, 6.566, 20.267], [1.436, 4.863, 22.232], [6.429, 5.059, 18.714], [1.901, 1.291, 24.418], [9.738, 6.541, 25.522], [6.956, 8.254, 22.306], [5.782, 4.79, 25.894], [9.534, 0.529, 21.334], [4.485, 6.539, 25.524], [5.736, 3.039, 23.94], [2.788, 8.371, 20.101], [6.585, 6.659, 19.894], [4.585, 8.214, 18.993], [3.34, 8.29, 25.946], [3.492, 0.604, 17.137], [0.532, 1.291, 25.89], [7.233, 1.202, 22.262], [4.237, 5.324, 18.724], [9.528, 5.918, 20.623], [0.808, 2.947, 21.645], [3.012, 10.04, 24.135], [8.261, 10.041, 24.138], [5.78, 8.29, 25.899], [4.613, 0.01, 21.164], [8.573, 6.28, 15.141], [10.471, 10.439, 17.441], [3.048, 3.382, 14.719], [5.096, 0.823, 16.662], [0.563, 1.686, 19.627], [8.309, 8.405, 16.959], [6.031, 6.739, 17.334], [5.867, 3.111, 13.756], [6.938, 2.134, 12.9], [6.045, 8.084, 11.439], [4.166, 3.261, 11.181], [1.008, 9.288, 19.861], [10.027, 6.834, 18.537], [6.401, 3.566, 20.0], [9.303, 5.942, 19.275], [8.467, 7.941, 15.266], [7.059, 8.404, 14.507], [8.746, 2.066, 18.183], [8.182, 1.026, 11.697], [2.254, 4.826, 15.014], [10.365, 1.611, 18.068], [0.551, 8.415, 14.841], [6.091, 10.014, 17.403], [5.635, 2.382, 17.116], [0.474, 7.889, 16.071], [0.603, 4.64, 14.849], [7.552, 3.597, 11.956], [1.797, 8.275, 22.174], [3.883, 7.91, 15.596], [8.148, 9.04, 19.593], [0.681, 2.703, 17.074]]}, "structure_after_r2SCAN": {"cell_angstrom": [10.5, 10.5, 31.0], "elements": "O O O Si O Si Si Si Si O O O Si O O Si O O Si O Si O O Si O Si O Si O Si O O O O O Si O O Si O Si O O O O O O Si O O O O O O O Si O Si Si Si Si O Si O O O O O Si O O O O Hf O Hf Hf O O O O O O O O O Hf Hf O O O Hf O Hf O O O O Hf O Hf O O O Hf O Hf Hf O O O O Hf Hf Hf O Hf Hf O Hf O O O Hf Hf Hf O O O Hf O Hf O O O O O O O O Hf O O O Tc O O O Tc O O O O Tc O O O O O B Tc O O O Tc Tc B O O O O O O O O O", "tags": "10100111100101111100001100001000111111010101001000010001111010110101010022122122122221112121112222212211211121221221111211112212122111212111122211111111111111111111111111111111", "positions_angstrom": [[4.419, 6.023, 11.749], [8.64, 5.703, 7.33], [2.075, 9.757, 8.986], [5.654, 4.928, 6.52], [6.681, 10.021, 8.629], [5.353, 0.378, 8.453], [0.714, 4.006, 11.606], [3.485, 4.802, 11.246], [1.655, 4.84, 8.994], [6.353, 4.644, 7.966], [8.553, 8.902, 7.211], [0.67, 2.458, 12.016], [1.719, 0.686, 8.311], [7.735, 1.542, 14.29], [7.756, 6.182, 11.618], [9.149, 10.224, 11.246], [4.385, 9.664, 7.946], [0.247, 10.481, 11.541], [2.967, 1.622, 5.741], [2.766, 3.223, 5.43], [8.082, 9.222, 8.709], [2.188, 3.916, 7.799], [7.8, 7.825, 9.511], [1.282, 1.182, 11.212], [8.873, 7.211, 5.182], [7.969, 4.474, 8.176], [9.904, 9.843, 5.17], [2.728, 4.519, 6.384], [9.906, 4.835, 12.039], [0.227, 0.651, 5.711], [0.451, 7.987, 6.552], [4.494, 1.259, 5.248], [5.476, 1.244, 12.237], [9.094, 10.103, 9.608], [8.425, 4.528, 9.702], [3.295, 8.734, 8.704], [1.349, 1.557, 9.619], [2.51, 5.832, 16.589], [8.563, 2.838, 5.788], [2.851, 1.02, 11.661], [8.208, 5.837, 5.759], [4.717, 1.062, 9.784], [2.876, 1.287, 7.336], [2.236, 6.716, 13.957], [8.455, 3.114, 7.402], [5.592, 3.574, 5.654], [2.106, 4.667, 12.135], [9.53, 8.482, 5.998], [0.432, 0.506, 7.327], [6.58, 5.996, 5.712], [1.726, 0.815, 5.049], [2.993, 5.284, 9.785], [4.114, 5.325, 6.645], [0.811, 6.047, 8.338], [7.326, 1.817, 5.373], [7.583, 7.714, 11.121], [3.812, 8.392, 12.752], [3.031, 8.188, 14.147], [4.521, 7.652, 11.501], [1.43, 6.865, 7.086], [4.265, 1.682, 11.206], [1.761, 5.754, 5.935], [8.457, 4.77, 11.301], [0.694, 4.072, 9.996], [8.563, 4.352, 5.103], [1.816, 9.287, 14.191], [5.712, 1.647, 7.487], [3.838, 8.106, 10.099], [5.797, 2.002, 5.916], [8.663, 8.737, 11.802], [2.737, 7.598, 7.716], [9.898, 2.016, 5.407], [8.461, 3.395, 24.115], [9.935, 10.394, 25.499], [5.119, 1.504, 15.6], [9.937, 3.394, 25.5], [2.098, 8.644, 24.396], [4.533, 5.877, 21.632], [0.731, 5.142, 25.867], [3.211, 6.894, 24.112], [9.536, 3.636, 21.226], [5.932, 6.896, 23.918], [8.79, 1.645, 25.928], [3.538, 5.144, 25.926], [8.459, 6.897, 24.116], [9.93, 9.64, 14.359], [7.679, 3.464, 21.611], [4.121, 7.267, 17.359], [0.73, 8.645, 25.87], [9.94, 8.861, 21.928], [5.931, 10.394, 23.918], [0.903, 10.378, 21.736], [2.467, 8.227, 18.077], [0.559, 7.086, 21.803], [0.684, 3.393, 23.912], [5.979, 1.644, 25.875], [3.213, 3.394, 24.111], [8.79, 8.646, 25.928], [4.685, 3.393, 25.502], [3.334, 0.138, 20.913], [7.348, 1.645, 24.403], [3.537, 1.645, 25.925], [8.481, 5.484, 18.654], [4.674, 8.67, 21.823], [7.35, 5.145, 24.402], [4.604, 1.569, 22.649], [6.184, 6.923, 21.83], [6.743, 8.705, 18.52], [0.682, 10.393, 23.913], [6.078, 10.744, 20.762], [0.682, 6.895, 23.913], [8.791, 5.147, 25.927], [8.319, 10.149, 21.474], [7.346, 8.646, 24.405], [2.1, 5.143, 24.396], [1.766, 1.616, 22.335], [3.218, 5.277, 20.404], [0.568, 8.807, 18.04], [7.311, 5.313, 22.326], [4.682, 10.394, 25.503], [2.518, 3.516, 20.443], [2.038, 6.908, 20.283], [1.602, 5.21, 22.198], [6.533, 5.266, 18.674], [2.099, 1.645, 24.396], [9.935, 6.895, 25.499], [7.261, 8.611, 22.332], [5.979, 5.144, 25.872], [9.848, 0.864, 21.201], [4.682, 6.893, 25.502], [5.934, 3.393, 23.918], [3.061, 8.656, 20.14], [6.642, 7.068, 19.847], [4.726, 8.719, 18.828], [3.537, 8.644, 25.924], [3.98, 1.791, 18.093], [0.73, 1.645, 25.867], [7.524, 1.564, 22.283], [4.316, 5.692, 18.684], [9.732, 6.31, 20.564], [0.934, 3.313, 21.651], [3.21, 10.395, 24.112], [8.459, 10.395, 24.115], [5.978, 8.644, 25.877], [4.822, 0.08, 21.902], [8.658, 7.071, 14.844], [10.469, 10.74, 17.599], [3.138, 4.014, 14.647], [5.45, 1.779, 17.238], [0.668, 2.258, 19.511], [8.167, 8.986, 16.795], [6.145, 7.098, 17.288], [6.046, 3.321, 13.658], [6.971, 2.114, 12.93], [6.063, 8.113, 11.495], [4.183, 3.324, 11.184], [1.26, 9.579, 19.828], [9.944, 7.323, 18.469], [6.508, 3.949, 20.092], [9.374, 6.337, 19.25], [8.492, 8.704, 15.113], [7.142, 9.21, 14.277], [8.638, 2.276, 18.414], [8.152, 0.852, 11.824], [2.072, 5.255, 15.019], [10.264, 1.94, 18.107], [0.651, 9.139, 14.881], [6.362, 10.918, 17.841], [6.19, 3.416, 17.328], [0.487, 8.448, 16.026], [0.494, 4.722, 14.933], [7.752, 3.425, 11.864], [2.012, 8.602, 22.194], [3.925, 8.026, 15.463], [8.148, 9.493, 19.626], [0.33, 2.931, 16.855]]}, "run_times": ["melt and quench of 2 cells with the learned potential PET-MAD, 64 runs (176 atoms): 3,810 to 7,221 s each on 4 vCPUs (AMD EPYC).", "r²SCAN relaxation, 127 runs (176 atoms): 197 to 989 s each on 16 vCPUs (AMD EPYC, Intel Xeon).", "HSE06 single point, 3 runs (176 atoms): 1,290 to 1,454 s each on 16 vCPUs (AMD EPYC, Intel Xeon)."]}